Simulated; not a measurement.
{"formula": "CaZrO3", "space_group": "Pnma", "property": "the elastic constants, and the bulk, shear and Young's moduli", "method": {"name": "small strains, starting from the crystal as relaxed in LDA", "program": "our DFT code", "run_in": "LDA", "as_run": ["Our DFT code strained the relaxed crystal, in LDA."], "in_general": "The cell is strained slightly along each independent direction, its atoms are relaxed, and the elastic constants are read from the stresses, in the ground state's own method and magnetic order. The moduli are Hill's means for a dense polycrystal at 0 K. They say how a perfect crystal gives at first, and nothing of when it yields or breaks. Our DFT code, VASP or ABINIT gives the forces and stresses, and our own scripts fit the constants to them. Outside our DFT code they also relax the atoms, and they correct VASP's stress for its cutoff."}, "notes": ["Our DFT code strained the relaxed crystal, in LDA."], "structure": {"cell": {"a": 5.698, "b": 7.894, "c": 5.493}, "sites": [["Ca", "4c", 0.0542, 0.25, 0.4848], ["Zr", "4a", 0, 0, 0], ["O", "4c", 0.4558, 0.25, 0.6123], ["O", "8d", 0.1994, 0.56, 0.6965]], "relaxed_in": "LDA", "starting_structure": "a measured one from the Crystallography Open Database"}, "values": {"bulk_modulus_in_GPa": 173, "shear_modulus_in_GPa": 94, "Young's_modulus_in_GPa": 239}, "notes_on_the_results": {"notes": ["Elastic constants in GPa (atoms relaxed under strains of about 1%, x along a and y in the plane of a and b): C₁₁ = 328, C₁₂ = 97.1, C₁₃ = 130, C₂₂ = 304, C₂₃ = 98.4, C₃₃ = 277, C₄₄ = 82.8, C₅₅ = 99.1, C₆₆ = 96.8.", "A polycrystal, by Hill's mean: bulk modulus 173 GPa, shear modulus 94.0 GPa, Young's modulus 239 GPa, Poisson's ratio 0.27."]}, "run_times": {"this_calculation": ["Our DFT code, LDA relaxation in a fixed cell for the elastic constants, 6 runs (20 atoms, 72 k-points): from 10 s to 35 s (both of those: 4 steps) on 16 vCPUs, summing to 92 s.", "Our DFT code, LDA relaxation in a fixed cell for the elastic constants (20 atoms, 72 k-points, 1 step): 8 s on 4 vCPUs (AMD EPYC).", "Together these used 25 vCPU-minutes."]}}